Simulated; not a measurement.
{"formula": "CaSn2I6", "space_group": "R-3m", "property": "spin–orbit splittings at the band edges", "method": {"name": "r²SCAN with spin–orbit coupling", "program": "dft", "known_error": "In our tests on 11 semiconductors with no atom heavier than tellurium, r²SCAN's split-off energies were typically 5% under the measured ones (in Carrier and Wei, arXiv:cond-mat/0403409), while its gaps are usually too narrow, and its spin splittings have had only one test against measurement (Sakano et al., arXiv:1205.3005)."}, "notes": ["The bands, and so the gap, were made self-consistent with spin–orbit coupling, with no atom moved.", "The crystal has an inversion, which with time reversal keeps every level twofold, so no band's spins are split.", "The remaining notes are on the crystal's structure and ground state.", "The gap of a halide in r²SCAN+rVV10 is typically 25 to 35% too narrow, by our tests.", "With spin–orbit coupling a gap in r²SCAN+rVV10 is usually too narrow, so it needn't be nearer the real one than the gap without."], "values": {"r²SCAN_gap_without_the_coupling_eV": 2.21, "r²SCAN_gap_with_the_coupling_eV": 2.0, "valence_top_at": "Γ", "conduction_bottom_at": "Γ", "valence_spin_splitting_meV": 0, "valence_spin_splitting_coefficient_α_eV_Å": 0, "conduction_spin_splitting_meV": 0, "conduction_spin_splitting_coefficient_α_eV_Å": 0}, "structure": {"cell": {"a": 4.473, "c": 63.27}, "sites": [["Ca", "3a", 0, 0, 0], ["Sn", "6c", 0, 0, 0.4444], ["I", "6c", 0, 0, 0.0817], ["I", "6c", 0, 0, 0.1928], ["I", "6c", 0, 0, 0.3054]], "relaxed_in": "r²SCAN+rVV10", "starting_structure": "a calculated one, made by putting other elements into a structure from the Materials Project or the Crystallography Open Database and relaxing it with the learned potential PET-OMat"}, "ground_state": {"method": "r²SCAN+rVV10", "program": "dft", "energy_above_hull_meV_per_atom": 1, "magnetic_order": "none"}, "notes_on_the_results": {"notes": ["Without the coupling, neither edge is a threefold level that lies clear of the other bands, so no split-off energy is given."]}, "run_times": {"this_property": ["r²SCAN single point, 2 runs (9 atoms): 8 s (25 k-points) and 17 s (169 k-points) on 4 vCPUs (Intel Xeon).", "r²SCAN single point with band energies, 3 runs (9 atoms, 25 k-points): from 10 s (bands at 6 k-points) to 21 s (bands at 35 k-points) on 4 vCPUs (Intel Xeon), summing to 42 s.", "r²SCAN+SOC single point with band energies (9 atoms, 25 k-points, with a search for the band edges over many further k-points): 11 s on 16 vCPUs (AMD EPYC).", "Together these used 7.4 vCPU-minutes."]}}